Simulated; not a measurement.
{"formula": "KCrW2O8", "space_group": "P-3m1", "property": "magnetocrystalline anisotropy and orbital moments", "method": {"name": "r²SCAN with spin–orbit coupling, in the projected form, by second variation", "program": "dft", "known_error": "On insulators with first-row d³ or high-spin d⁵ ions in our tests, it missed the measured anisotropy by up to 0.35 meV per magnetic atom. On eight of those in the DFT code, second variation missed by up to 0.13 meV, which was half of that crystal's measured value, and gave the wrong sign for one with a tiny anisotropy. r²SCAN has no unique form for spins that can tilt. On 60 random magnets with small cells, in the DFT code but with older PAW data and coarser k-meshes, the spin–orbit part in its multicollinear form, which we trust less, differed from the projected form's by a median of 21%, and had the other sign for 6. In the projected form, second variation came within 10% of self-consistent runs for 56 of the 58 of those that had both."}, "notes": ["These values belong to the calculated collinear order, which may well not be the real one, and another order would have others.", "Spin–orbit coupling is added to the collinear state by second variation. In r²SCAN the spin moments within atomic spheres are Cr ±2.35 μB. This calculation leaves out the U, so its moments and gap differ from the ground state's. Without spin–orbit coupling, and on a rough k-mesh, the gap is about 2.9 eV.", "With so heavy an element, second variation can be a third off a self-consistent result.", "None of the insulators with first-row d³ or high-spin d⁵ ions that we set against measurement had a measured anisotropy over 0.3 meV per magnetic atom. Where the calculated one was larger, PBE and r²SCAN have differed by as much as a factor of two or three.", "The anisotropy is for 0 K, and includes the dipolar energy. We haven't tested the orbital moments against measurements.", "The remaining notes are on the crystal's structure and ground state.", "In our tests on oxides, the gap in r²SCAN with a U missed measured ones by 0.5 eV on average, and was about as often too wide as too narrow.", "r²SCAN+U can choose the wrong magnetic order, or give one to a crystal that really has none."], "structure": {"cell": {"a": 5.673, "c": 7.009}, "sites": [["K", "1a", 0, 0, 0], ["Cr", "1b", 0, 0, 0.5], ["W", "2d", "1/3", "2/3", 0.2549], ["O", "2d", "1/3", "2/3", 1.0064], ["O", "6i", 0.1605, 0.8395, 0.3342]], "relaxed_in": "r²SCAN+U (U = 1 eV on Cr and 3 eV on W)", "starting_structure": "a calculated one from the Open Quantum Materials Database"}, "values": {"anisotropy_constant_MJ_per_m3": 0.35, "anisotropy_energy_meV_per_magnetic_atom": 0.42, "easy_axis": "[−0.02 −0.04 1]", "direction_is_clear_of_the_known_error": true, "orbital_moments_μB": {"spins along [−0.02 −0.04 1]": {"Cr": -0.056}, "spins along [0.50 1 0.02]": {"Cr": -0.042}}}, "ground_state": {"method": "r²SCAN+U", "program": "dft", "energy_above_hull_meV_per_atom": 35, "magnetic_order": "antiferromagnetic"}, "notes_on_the_results": {"notes": ["In the calculated order, spins are opposed in 2/3 of the Cr–Cr pairs at 5.67 Å and in all at 7.01 Å. The real crystal's pattern can be another.", "The easiest direction is [−0.02 −0.04 1]. Spins along [0.50 1 0.02] cost 0.42 meV per magnetic atom more, and along a, the hardest, 0.43. The barrier between the first two is K = 0.347 MJ/m³. The order has less symmetry than the crystal, and this is for the domain whose spins are reversed by the shortest step along [110] and kept by that along a.", "In meV per magnetic atom, the energy along [0.50 1 0.02] less that along [−0.02 −0.04 1] is made of +0.42 from spin–orbit coupling in second variation and +0.01 from the dipolar fields between the atoms (without a sample's shape). Half the change in each element's spin–orbit energy is K +0.00, Cr +0.15, W +0.26, O +0.00. That splits what two elements cause together equally between them, and would add up to the first part if second order were exact.", "Orbital moments are means over a site's atoms, projected on orthogonalised (Löwdin) atomic orbitals, in second variation, and positive where parallel to the atom's spin.", "The dipolar part is summed over the spin density of the run without spin–orbit coupling. It leaves out each atom's field on itself, taking an atom to be all the points that lie nearest to it.", "In its projected form, r²SCAN sees the spin density only along the direction that is being tested, so a tilt of the spins away from that direction has no exchange field.", "The finest k-mesh has 288 points, with a smearing of 0.05 eV. The directions are compared by their free energies at that smearing. The PAW data and the cutoff, of 594 eV, are the defaults of the DFT code."]}, "run_times": {"this_property": ["r²SCAN single point (24 atoms, 36 k-points, spin-polarised): 32 s on 4 vCPUs (Intel Xeon).", "NumPy and SciPy, dipolar sum over the spin density: 20 s on 4 vCPUs (Intel Xeon).", "r²SCAN single point with force-theorem magnetic anisotropy, continued from the converged state, 2 runs (24 atoms, 36 k-points, spin-polarised): 1.9 min and 7.7 min (288-point k-mesh for the non-self-consistent bands) on 4 vCPUs (Intel Xeon).", "Together these used 42 vCPU-minutes."]}}